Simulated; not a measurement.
{"formula": "MgNiGe2O6", "space_group": "C2/c", "property": "refractive index and optical absorption", "method": {"name": "r²SCAN+U by independent particles, moved to HSE06's gap, without excitons, local fields, phonons or spin–orbit coupling", "program": "dft", "known_error": "We have no test on magnets, and in our tests on 54 other crystals with direct gaps over 1.2 eV, it missed the refractive index measured below the gap by 3% on average."}, "notes": ["In a magnet one shift for all transitions is crude, and those within an ion's own shell, which colour many such crystals, are missing.", "The onsets share the error of HSE06's gap. In our tests on 44 magnetic insulators of 3d metals, HSE06 missed the measured gap, mostly an edge of absorption, by 0.7 eV on average, and was usually too wide.", "The remaining notes are on the crystal's structure and ground state.", "In our tests on oxides of divalent Mn or Ni, the gap in r²SCAN with a U was mostly too narrow, by up to 1.8 eV.", "r²SCAN+U can choose the wrong magnetic order, or give one to a crystal that really has none."], "structure": {"cell": {"a": 9.601, "b": 8.891, "c": 5.153, "beta": 100.7}, "sites": [["Mg", "4e", 0, 0.2328, 0.25], ["Ni", "4e", 0, 0.5913, 0.25], ["Ge", "8f", 0.199, 0.0947, 0.7936], ["O", "8f", 0.1162, 0.4095, 0.1306], ["O", "8f", 0.1173, 0.2439, 0.6186], ["O", "8f", 0.1383, 0.0704, 0.1017]], "relaxed_in": "r²SCAN+U (U = 2.4 eV on Ni)", "starting_structure": "a calculated one from the Materials Project"}, "values": {"refractive_index_at_long_wavelengths": 1.83, "electronic_permittivity": 3.35, "refractive_index_at_589_nm": 1.86, "refractive_index_at_589_nm_by_polarisation": {"at 33° from c": 1.84, "along b": 1.86, "at 44° from a": 1.87}, "birefringence_at_long_wavelengths": 0.029, "birefringence_at_589_nm": 0.03, "abbe_number": 41, "onset_of_direct_absorption_at_1_per_μm_eV": 4.64, "onset_above_band_gap_eV": 0.55, "onset_of_direct_absorption_at_10_per_μm_eV": 5.47, "direct_absorption_at_589_nm_per_μm": 0, "efficiency_of_an_ideal_solar_cell_0.5_μm_thick_by_direct_absorption_percent": 0.0}, "ground_state": {"method": "r²SCAN+U", "program": "dft", "energy_above_hull_meV_per_atom": 13, "magnetic_order": "antiferromagnetic"}, "notes_on_the_results": {"notes": ["Every transition is moved up by 1.06 eV, which makes the least direct gap 4.09 eV, as in HSE06. That is also its band gap.", "The transition across r²SCAN+U's least direct gap is forbidden or nearly so: its Kane energy 2|p|²/m is under 0.01 eV. The first transition at that point whose mean Kane energy is 1 eV or more lies 1.20 eV higher.", "Direct absorption that is under 1 per μm, but can still matter in a thick piece, begins at the least direct gap of 4.09 eV.", "Some polarisation reaches 1 per μm at 4.37 eV, and at 4.98 eV all of them do, a spread of 0.61 eV. The first polarisation lies at 27° from a and the last at 31° from c, 83° apart."]}, "run_times": {"this_property": ["HSE06 single point with band energies (40 atoms, 16 k-points, bands at 5 k-points, spin-polarised): 2.0 min on 16 vCPUs (AMD EPYC).", "r²SCAN+U single point with independent-particle optics, 2 runs (40 atoms, 96 k-points, spin-polarised): 79 s (1 k-point for the optics, 78 empty bands) and 88 min (122 empty bands) on 16 vCPUs (AMD EPYC).", "Together these used 24 vCPU-hours."]}}